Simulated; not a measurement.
{"formula": "AgZnVO4", "space_group": "I-4", "property": "point defect", "of": {"defect": "Mo on V's site"}, "method": {"name": "r²SCAN supercell at one k-point, searched from several starting structures in PBEsol, relaxed in VASP, given its energies by single points in our DFT code, corrected for its size, and set against HSE06's band edges", "program": "VASP 6.6.1 for the supercells' structures, with our DFT code for their energies, our DFT code for the band edges and the permittivity, and pydefect 0.10.1 for the correction", "known_error": "Twenty donors' levels were 0.15 eV from measured ones on average, but the seven deeper than 0.1 eV were 0.4 off and the worst 1.4; formation energies were 0.5 eV off for Schottky and Frenkel pairs, nearly all in halides, and a like calculation of neutral oxygen vacancies was 0.8 eV off. All those tests but the oxygen vacancies' had VASP's energies for the supercells, and not our DFT code's. The cells weren't relaxed again in our DFT code, which would usually change the energies only slightly. A capture's relaxation and emission peak are more sensitive to that."}, "notes": ["Charges from +1 to −1 were calculated, in a supercell of 56 atoms whose images lie 10.2 Å apart. There, at one mean-value k-point, away from Γ, VASP relaxed nine defect structures with PBEsol, and then, with r²SCAN, the best at each charge that the defect held. A relaxation stops, often at its first step in the second functional, once it is predicted to gain under 4 meV more in the first or 8 meV in the second, and that gain is counted. One that runs out of steps may have up to 50 meV left. The size correction (after Kumagai and Oba) uses a static permittivity of 7.2 to 9.7 by axis.", "Only the nearest neighbours are listed, so longer bonds may be left out. In such a compound of V, HSE06's gap may be too wide as well as too narrow, and the levels' depths err with it. The edges' error also passes into the formation energies of charged states, and of those with a shallow or localised carrier.", "The remaining notes are on the crystal's structure and ground state.", "r²SCAN puts Cu's and Ag's filled d levels too high, so such a compound's gap is typically 0.8 to 1.5 eV too narrow, and can close."], "caution": "Some of these results are doubtful; see the notes after them.", "structure": {"cell": {"a": 5.113, "c": 8.162}, "sites": [["Ag", "2a", 0, 0, 0], ["Zn", "2b", 0, 0, 0.5], ["V", "2c", 0, 0.5, 0.25], ["O", "8g", 0.1582, 0.2746, 0.3704]], "relaxed_in": "r²SCAN", "starting_structure": "a calculated one from the Alexandria database"}, "values": {"host_band_gap_eV": 3.77, "stable_charges": [1, 0], "further_charges_may_be_stable": true, "transition_levels": [{"charges": "+1/0", "above_valence_band_eV": 2.83, "below_conduction_band_eV": 0.94, "kind": "electron localised at the defect"}], "formation_energy_with_fermi_level_at_valence_band_top_eV": {"+1": -1.07, "0": 1.75}, "formation_energy_with_fermi_level_in_mid_gap_eV": 0.81, "growth_for_these_energies": {"chemical_potentials_from_elements_at_0_K_eV": {"Mo": -6.53, "V": -7.32}, "in_equilibrium_with": ["the phases into which the crystal would decompose, in its place", "elemental Ag", "solid Ag₃VO₄ from the Materials Project", "solid Zn₃V₂O₈ from the Materials Project", "solid ZnMoO₄ from the Materials Project", "solid Zn₂V₂O₇ from the Materials Project"]}, "unpaired_electrons": {"+1": 0, "0": 1}, "capture_of_a_carrier": {"charge_before": 0, "captures": "hole", "zero_phonon_line_eV": 2.83, "relaxation_energy_eV": 0.69, "mean_phonon_energy_meV": 84, "huang_rhys_factor": 8.2, "classical_barrier_to_nonradiative_capture_eV": 1.65, "emission_peak_if_radiative_eV": 2.14, "emission_width_at_300_K_eV": 0.59}}, "ground_state": {"method": "r²SCAN", "program": "our DFT code", "energy_above_hull_meV_per_atom": 19, "magnetic_order": "none"}, "notes_on_the_results": {"notes": ["Aligned by the mean electrostatic potential, HSE06's valence-band top lies 0.79 eV below r²SCAN's, and its conduction-band bottom 0.55 eV above r²SCAN's, whose gap is 2.43 eV with the supercell's settings. Unless it is said below, a deep level stays put while those edges move, so its depth changes by that edge's shift.", "The formation energies and levels are from single points in our DFT code with r²SCAN, at the same k-point, on the structures that VASP relaxed: the perfect cell's and the defect's at a charge of +1, and also as the trapped electron distorts it. The elements' energies are our DFT code's too, as the chemical potentials are. The structures, the spins, the orbitals that decide which states count and the relaxation that follows a capture are VASP's. So are r²SCAN's own gap and band edges above, and the energy by which the perfect crystal traps a carrier, which therefore compares only roughly with the energies here.", "At the level (+1/0) the electron is localised on a single Mo (one with 4 O neighbours). Its energy is taken from the orbital that it fills, in the distorted cell with that orbital empty, since r²SCAN would spread it out, and moves with the conduction-band bottom from r²SCAN to HSE06. It isn't known whether the defect can turn negative, since no starting structure put a second electron into the first one's distortion.", "At a charge of +1, it has 4 O at 1.77 Å, where V had 4 O at 1.72 Å. At a charge of 0 the defect has the localised electron. 63% of its orbital is on one Mo. The Mo's 4 bonds to O, of 1.77 Å, lengthen by 0.06 Å.", "By these energies the crystal can't form from O₂ at 1000 K and 1 bar (−1.10 eV for O), so, of the growths that its competing phases allow, the one that needs the least of that gas is taken, whether or not it is the best. These energies put the crystal 19 meV per atom above its competing phases of other formulas, which is within the functional's error, so it is taken as level with them, which narrows the chemical potentials' range or fixes them.", "At a charge of 0 the defect can capture a hole from the valence-band top, which frees 2.83 eV. The atoms then move, by 2.2 amu^½ Å in mass-weighted distance, and give 0.69 eV to phonons, so the emission peaks at 2.14 eV. Of that relaxation, 0.29 eV is the correction for the cell's size, mostly for the ions' polarisation beyond it. The motion and its forces are only those within the cell. By the forces that set off that motion, the phonons' mean energy is 84 meV, and so the Huang–Rhys factor is 8.2. That makes the band 0.57 eV wide at half its height in the cold, and 0.59 eV at 300 K. The two states' parabolas cross 1.7 eV up, which is the classical barrier to capture without light. Any error in HSE06's gap passes into these energies. Stiff modes rule the phonons' mean energy, so the Huang–Rhys factor is a lower bound. This isn't the light of a transition within Mo's own d or f shells, which wasn't calculated. The hole is taken from its band's edge, though by this method it first traps itself in this crystal, by 0.53 eV, which would lower the zero-phonon line by as much. In our tests in GaN, this method's emission peaks were 0.15 to 0.9 eV too low.", "Where Mo has a partly filled d or f shell, its levels are less sure, since r²SCAN misplaces such a shell. At a charge of −1 the extra electrons spread widely from each of the search's usual starting structures that settled in PBEsol, whose conduction band lies too low. So three distorted starting structures were relaxed again at a k-point where that band lies 0.24 eV higher. None gave a settled structure with those electrons localised in the gap. A DX centre isn't ruled out.", "By this method an electron also traps itself in the perfect crystal, by 0.17 eV, so no more than the rest of its depth binds it to the defect.", "With the Fermi level less than 1.07 eV above the valence-band top its energy is below zero, so it would form until it had pushed the Fermi level back."]}, "run_times": {"this_property": ["Our DFT code, r²SCAN single point (7 atoms, 5×5×5 k-mesh): 8 s on 4 vCPUs (Intel Xeon).", "Our DFT code, HSE06 single point with band energies (7 atoms, 5×5×5 k-mesh, bands at 3 k-points): 27 s on 16 vCPUs (AMD EPYC).", "Our DFT code, r²SCAN single point with band energies (7 atoms, 6×6×6 k-mesh, bands at 4 k-points): 11 s on 4 vCPUs (Intel Xeon).", "Our DFT code, r²SCAN DFPT Γ-point phonons, permittivity and Born charges with their ground state (7 atoms, 128 k-points, further k-points of its own for the field's response): 17 s on 16 vCPUs (AMD EPYC).", "pydefect, finite-size charge corrections, 16 runs: 2 to 4 s each on 4 vCPUs (Intel Xeon), summing to 42 s.", "Our DFT code, r²SCAN single point, 3 runs (56 atoms, 1 k-point): from 27 s to 45 s (both of those: charged cell) on 4 vCPUs (Intel Xeon), summing to 99 s.", "Our DFT code, r²SCAN single point with band energies (7 atoms, 6×6×6 k-mesh, bands at 18 k-points): 21 s on 4 vCPUs (Intel Xeon).", "Its runs, timed or not, include those on the perfect crystal, and any on an element, but not those behind its hull of competing phases."]}}